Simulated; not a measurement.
{"formula": "Mn2TeI8", "space_group": "C2/m", "property": "orbital make-up of the electronic states", "method": {"name": "r²SCAN+U+rVV10 (U = 1.7 eV on Mn), with Löwdin's projections of the states", "program": "our DFT code", "known_error": "In our tests on eleven compounds of Cr to Ni, VASP's U, which acts on other orbitals than our DFT code's, gave the d states 1 to 9 points more of the valence edge, in one made the lowest empty state another band's, and moved the d states' centre up by up to 0.4 eV and the anion's p down by up to 0.6 in the five where those were compared, while another choice of orbitals often changes a share by 10 to 60% of itself."}, "notes": ["Our DFT code projects the states on free atoms' orbitals, made orthogonal by Löwdin's method, and our own script averages over energy, so counts and shares are approximate.", "A shell's centre is the mean energy of the middle 80% of its filled states, over all its element's atoms, and its marks are the means around their 10% and 90% points. Its count includes its share of the bonds, so a formally empty shell has one too.", "Energies are from the valence-band top, and states are counted down to −12 eV, or −17 for Te 5s, Te 5p and I 5p. A shell may have gaps between its marks, so its centre is a mean and needn't be a level. Weight in a distant band can pull a mark far out, and the centre too.", "The U lowers the filled states of the shell that it acts on and raises the empty ones, so these figures depend on its size.", "The shares of the highest filled and the lowest empty state are means over any states that are degenerate with them. Those within 0.3 eV can differ, since a flatter band nearby can outweigh that state.", "The rest of the states lies in shells that aren't named, such as most elements' outer s, or in no orbital, as between the atoms. Most metals' empty p shells aren't projected on, so their neighbours' counts and shares take in part of that weight.", "These states are calculated without spin–orbit coupling, which would split I 5p and Te 5p.", "The remaining notes are on the crystal's structure and ground state.", "In our tests on five chlorides and bromides, the gap in r²SCAN with a U was up to 1.5 eV too narrow.", "With spin–orbit coupling a gap in r²SCAN+U+rVV10 is usually too narrow, so it needn't be nearer the real one than the gap without.", "r²SCAN+U+rVV10 can choose the wrong magnetic order, or give one to a crystal that really has none."], "caution": "The crystal's structure or ground state is in some doubt; see the notes after the results.", "structure": {"cell": {"a": 15.029, "b": 8.338, "c": 7.108, "beta": 90.79}, "sites": [["Mn", "4i", 0.1673, 0, 0.4262], ["Te", "2a", 0, 0, 0], ["I", "4i", 0.1765, 0, 0.8113], ["I", "4i", 0.3362, 0, 0.3344], ["I", "8j", 0.0741, 0.2498, 0.2581]], "relaxed_in": "r²SCAN+U+rVV10 (U = 1.7 eV on Mn)", "starting_structure": "a calculated one from the Alexandria database"}, "values": {"filled_shells": {"Mn 3d": {"electrons_per_atom": 5.3, "centre_eV": -3.83, "lower_mark_eV": -4.3, "upper_mark_eV": -1.7}, "Te 5s": {"electrons_per_atom": 2.0, "centre_eV": -11.73, "lower_mark_eV": -13.8, "upper_mark_eV": -4.7}, "Te 5p": {"electrons_per_atom": 3.3, "centre_eV": null, "lower_mark_eV": null, "upper_mark_eV": -2.3}, "I 5p": {"electrons_per_atom": 5.3, "centre_eV": -1.73, "lower_mark_eV": -3.9, "upper_mark_eV": -0.4}}, "shares_within_0.3_eV_of_the_valence_band_top_percent": {"I 5p": 94, "Mn 3d": 3, "Te 5s": 1, "the rest": 1}, "shares_within_0.3_eV_of_the_conduction_band_bottom_percent": {"I 5p": 49, "Te 5p": 42, "Mn 3d": 3, "the rest": 6}, "shares_of_the_highest_filled_state_percent": {"I 5p": 93, "Mn 3d": 3, "Te 5s": 2, "the rest": 1}, "shares_of_the_lowest_empty_state_percent": {"I 5p": 50, "Te 5p": 43, "Mn 3d": 2, "the rest": 6}}, "ground_state": {"method": "r²SCAN+U+rVV10", "program": "our DFT code", "energy_above_hull_meV_per_atom": 83, "magnetic_order": "antiferromagnetic"}, "notes_on_the_results": {"notes": ["Part of Te 5p lies far down, among the s bands, which pull its lower mark down to −9.1 eV, and can pull its centre too, which comes out at −4.52 eV, so neither is given as a value.", "The remaining notes are on the crystal's structure and ground state.", "The crystal's relaxation moved far from the starting structure.", "The ground state's band edges weren't searched for again with spin–orbit coupling, so its gap with that may be too wide."]}, "run_times": {"this_property": ["Our DFT code, r²SCAN+U+rVV10 single point with density of states (22 atoms, 4×4×4 k-mesh, 8×8×8 k-mesh for the density of states, spin-polarised): 6.0 min on 16 vCPUs (Intel Xeon)."]}}